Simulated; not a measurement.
{"formula": "AuIn2", "space_group": "Fm-3m", "property": "the elastic constants, and the bulk, shear and Young's moduli", "method": {"name": "small strains, starting from the crystal as relaxed in BLYP", "program": "our DFT code", "run_in": "BLYP", "as_run": ["Our DFT code strained the relaxed crystal, in BLYP."], "in_general": "The cell is strained slightly along each independent direction, its atoms are relaxed, and the elastic constants are read from the stresses, in the ground state's own method and magnetic order. The moduli are Hill's means for a dense polycrystal at 0 K. They say how a perfect crystal gives at first, and nothing of when it yields or breaks. Our DFT code, VASP or ABINIT gives the forces and stresses, and our own scripts fit the constants to them. Outside our DFT code they also relax the atoms, and they correct VASP's stress for its cutoff."}, "notes": ["Our DFT code strained the relaxed crystal, in BLYP."], "values": {"bulk_modulus_in_GPa": 33, "shear_modulus_in_GPa": 12, "Young's_modulus_in_GPa": 31}, "structure": {"cell": {"a": 6.94}, "sites": [["Au", "4a", 0, 0, 0], ["In", "8c", 0.25, 0.25, 0.25]], "relaxed_in": "BLYP", "starting_structure": "a measured one from the Crystallography Open Database"}, "notes_on_the_results": {"notes": ["Elastic constants in GPa (atoms relaxed under strains of about 2%): C₁₁ = 48.3, C₁₂ = 24.8, C₄₄ = 11.6.", "A polycrystal, by Hill's mean: bulk modulus 32.6 GPa, shear modulus 11.7 GPa, Young's modulus 31.3 GPa, Poisson's ratio 0.34."]}, "run_times": {"this_calculation": ["Our DFT code, BLYP relaxation in a fixed cell for the elastic constants, 2 runs (3 atoms, 15×15×15 k-mesh): 6 s (2 steps) and 13 s (3 steps) on 16 vCPUs (AMD EPYC)."]}}